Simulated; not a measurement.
{"film": "Ir", "face": "Ir(111)", "precursor": "Ir(CH2CHCH2)3", "co_reactants": ["H2"], "about": "A calculated cycle of thermal atomic layer deposition (ALD), in growth on one face of the film itself, so it says nothing of nucleation on another material. Its values are calculated, and use a measurement only where they say so. The precursor and the process may never have been tried, and volatility wasn't calculated. * marks an adsorbed species, (g) a gas and (s) a solid. Formulas show which atoms are joined, and no multiple bonds.", "caveat": "In rev-vdW-DF2's tests of this slab with Cl, CO and an adatom, a finer k-mesh than the energies' moved an energy of adsorption by up to 0.02 eV (1.0%), a wider cell (where the site was the same) by 0.05 eV (2.3%), and more held layers by 0.06 eV (2.9%), where the percentages are of those energies' mean size.", "series": ["Thermal ALD on Ir(111) with H2, in which the metal's precursor changes", "Thermal ALD on Ir(111) from Ir(CH2CHCH2)3, in which the co-reactant changes", "Thermal ALD from Ir(CH2CHCH2)3 and H2, in which the film or its face changes"], "conditions": "Ir(CH2CHCH2)3 at 10 Pa for 2 s, then H2 at 100 Pa for 10 s, each followed by 5 s in vacuum.", "method": {"slab": "The slab was cut from the crystal at rev-vdW-DF2's lattice (a = 3.859 Å), and is 11.1 Å thick, with its lowest 67% of atoms held.", "dft": "Plane-wave PAW DFT in our DFT code. Each adsorbed fragment and each step was calculated alone on a slab about 11 to 14 Å wide. Learned potentials proposed poses and paths, and rev-vdW-DF2 gave the structures and the adsorbates' harmonic vibrations. r²SCAN+rVV10, optB88-vdW and RPBE are single points on those. optB88-vdW is close kin to rev-vdW-DF2, so their agreement shows little. RPBE has no dispersion, and can leave a molecule unbound on those structures, which acts as a false barrier to its landing, so its kinetics means little for bulky precursors.", "network": "The steps were listed by rule: the loss of each ligand, the scissions of small fragments, chosen transfers of H and of ligands, and the ways to volatile products. A step outside that list may be faster. A metal complex or silane that any of our cycles doses is taken only in the pose in which it lands, even where a step makes it on the face. Some have a form that is lower by 0.2 to about 2 eV, so such a step can be far too slow. A larger ligand breaks down only by the one or two routes that a rough search with the learned potential PET-MAD found easiest, and takes H in one order. That choice matters: for one Ru precursor, adding other cycles' carbon fragments cut the growth 7 to 600 times, and the precursor's own deposition thousands of times.", "rates": "Harmonic transition-state theory, on the adsorbates' own modes less a saddle's lowest, with those under 50 cm⁻¹ raised to that, and ideal gases with their full entropy. There's no tunnelling, and equivalent paths count once. Diffusion and a molecule's landing in its adsorbed state are assumed to have no barrier. An atom joins or leaves a solid, with no barrier, as a bare adatom. On a flat face a lone one usually lies well above the solid, so the last ligand may leave more easily at a real step or island. A metal atom can also do so with one of the face's O, as at a kink, and in a further run with one halogen. Either can give etching, which may or may not be real. Where DFT's layers of a compound film's own elements, or of Al or Zn, gather into islands, atoms also pass straight between those and the solids, which can speed etching as well as growth, though a step's values are a lone adatom's. Other atoms first have to leave theirs.", "simulation": "Our own mean-field rate equations, with 15 sites a nm² and nothing fitted to measurements, ran from the clean face for up to 100 cycles. Residues can go on building up for thousands, so even a growth that isn't marked as still changing may later fall, or stop. By-products never return, one with a metal, Si or B but no C or H leaves no faster than its vapour pressure in that functional allows (where it isn't also a reactant, and the calculated solids and 100 Pa of O2 can make it up; RPBE's is often many powers of ten above the others', and can give false etching), and the face keeps its structure. In a cycle, residues stay on top and block the face, and a solid that their chemical potentials favour is only noted. The precursor was also run by itself, on the steps that all its cycles on this face share, and once more with its metal's carbides, nitrides, oxides and phosphides free to grow and one atomic layer of the film within reach. Any carbon of its own can also become graphite, with no barrier, in a third such run, and in no other. In those three its own O, and its N except on a nitride, are crowded as its other fragments are. No other solid has a surface of its own, so the model can miss the growth of an oxide that ends a real window. The cycles ended sooner only where they repeated exactly, or were very slow to integrate. Any others are marked as still changing if their deposit varied by over 5% plus 0.005 atoms a nm² in the last 30, unless they swing. A swing's mean can depend on the time steps. Bare foreign adatoms that are under 1e-20 a site name no solid, unless the face also holds islands of them, or bare carbon chains.", "crowding": "A fragment's binding weakens as in DFT's layers of it, or of one with the same two or more atoms other than H, and steeply beyond the densest, which a small cell can make too sharp for a large ligand. Any other, and NH3, is raised by the layer's spreading pressure times its van der Waals footprint, and if it's volatile by at most its binding. Any attraction in DFT's layers is left out, unless single atoms gather into islands. A gas with a calculated vapour pressure counts as volatile above 1e-4 Pa, a sharp switch that can itself start or stop the growth. Only this cycle's own layers lend their curves, so another cycle on this face may crowd the same fragment differently. A molecule that may lie on top of the layer takes almost no room, so one that evaporates slowly can pile up past a layer. A metal complex's saddle is raised as its reactants are, and any other by the mean of its two sides. There are no hydrogen bonds between unlike species, so NH3 and H2O are hindered too much. In 5678 of our rev-vdW-DF2 calculations of a fragment or a saddle in a layer of another, made after this rule was chosen, the mean rise was 0.52 eV, and 0.80 eV by this rule, whose mean error was 0.50 eV (77% of the rises' mean size). 40% of those layers were of O, CO, Cl or F, and 75% on pure metals. A full layer can jam, since a step's products need their whole size in it, which can give a false lack of growth. Growth can be very sensitive to those sizes: making one residue 7% smaller cut one cycle's a hundredfold, and giving fragments that differ only in H their own sizes, in place of one, moved some onsets by over 200 K, in several functionals alike. The model also assumes that H crowds only H, that bare metal atoms crowd only each other, that a co-reactant's own O, N, halogen, Si, B, Al or Zn species crowd only each other (but for O beside a halide or oxide precursor), and that all the rest crowd each other. In DFT's layers those groups do crowd each other. The assumption stands in for a real layer's defects and for reactions on top of it, so the groups' amounts can add up to more than a real face holds. One further run has a single group. Where a layer was calculated in two cells, and its lone fragment binds more strongly in the wider one than in the narrower, that gain is left out, as is any smaller repulsion."}, "checks_against_measurements": ["This model missed our pass mark against published processes (70% of each outcome right, and temperatures within 50 K, better than guessing their median and 75% in order). So did an earlier version, whose cases guided its changes. It ran at its own doses, on flat faces, and is fitted to no case, but wasn't built blind to any. Growth counted, self-limited or not, at any temperature that the paper tried, unless one foreign solid stayed favoured. The figures are rev-vdW-DF2's. Its new cases are too few for a pass. Of 6 processes that grew the metal, it grew it in 3, but all of those are just old cases with one more dose. In 6 that grew an oxide or a nitride, it grew no metal, but nothing else either. For 7 precursors, its temperatures of decomposition were a mean 219 K from the published ones (42% of the absolute temperature; +162 K with its sign), or 120 K (23%; +40 K) if their carbon can become graphite, against 85 K for guessing their median. Many of the published ones are only upper bounds, and one is disputed. On the old cases, which are no test of the changes, it grew the metal in 19 of the 24 that did (RPBE in 4, and rev-vdW-DF2 in 2 if every adsorbate crowds every other), and wrongly in 3 of the 11 that didn't. It was off by 78 K (16%; +58 K) in 18 lowest reported temperatures of growth, against 47 K for guessing, and by 267 K (50%; +255 K) in 8 of decomposition, or 126 K (24%; +37 K) with graphite, against 86 K. Temperatures outside 50 to 650 °C count as those ends, and without graphite 9 of the 15 precursors didn't decompose below 650 °C. Most of the processes that grew the metal burn the ligands of Ru, Rh or Ir, and none confirms the model's growth from a chloride, or of a silicide or an aluminide.", "Against the tabulated enthalpies of 26 whole reactions of 12 precursors (halides, carbonyls and RuO₄), for each molecule of precursor, the mean absolute error was 1.57 eV (47% of the mean size) in rev-vdW-DF2, 1.59 (47%) in r²SCAN+rVV10, 1.94 (57%) in optB88-vdW and 1.76 (52%) in RPBE. Every one was too far uphill in every method, so the methods' spread doesn't show this error. VASP repeated three of them in all but RPBE, and was a further 0.05 to 0.36 eV uphill (2% to 13% of the error). In rev-vdW-DF2, 93 differences between them of over 0.3 eV (5.1 on average) were 15% off, and 95% had the right sign. So rev-vdW-DF2 missed our pass mark (0.5 eV and 15%). For 3 that burn two precursors' ligands, the mean absolute error was 5.53 eV (8.9% of the mean size) in rev-vdW-DF2, 4.46 (7.1%) in r²SCAN+rVV10, 5.67 (9.1%) in optB88-vdW and 4.88 (7.8%) in RPBE. So rev-vdW-DF2 missed our pass mark (the same).", "Against 15 barriers of small molecules on Ru, Rh, Ir and NiAl, derived from measurements (three are those of functionals that match molecular beams, one of them RPBE), the mean absolute error was 0.41 eV (46% of the mean size) in rev-vdW-DF2, 0.50 (55%) in r²SCAN+rVV10, 0.35 (39%) in optB88-vdW and 0.16 (18%) in RPBE. On average rev-vdW-DF2 put the 7 from the gas 0.56 eV (77%) too low, the 5 splittings on the surface 0.29 eV (31%) too low and the 3 recombinations 0.28 eV (22%) too high. In rev-vdW-DF2, 29 differences between them of over 0.2 eV (0.87 on average) were 58% off, and 86% had the right sign. So rev-vdW-DF2 missed our pass mark (0.2 eV and 25%, with differences under 50% off and 85% right in sign). RPBE met it. Trends between faces are barely tested. No measured case had a halogen, a precursor or a large ligand, or was on Mo or a silicide.", "Against 9 binding energies of H, O and small molecules on Ru, Rh and Ir, derived from measurements, the mean absolute error was 0.33 eV (29% of the mean size) in rev-vdW-DF2, 0.49 (43%) in r²SCAN+rVV10, 0.33 (29%) in optB88-vdW and 0.29 (25%) in RPBE. In rev-vdW-DF2, all of them were too strong. RPBE's error is mostly that of NH₃ and two alkanes, which it binds too weakly or not at all. In rev-vdW-DF2, 7 differences between them of over 0.2 eV (0.61 on average) were 25% off, and 100% had the right sign. So rev-vdW-DF2 missed our pass mark (0.2 eV and 25%, with differences under 50% off and 85% right in sign). Trends between faces are barely tested. No measured case had a halogen, a precursor or a large ligand, or was on Mo or a compound."], "this_network": {"fragments": 36, "steps": {"with a saddle": 51, "with an estimated top": 4}, "layers": 7}, "how_steps_are_given": "Each functional's list is the reaction energy and the barrier (electronic, in eV), and log10 of the rate constant per second at 200, 300 and 400 °C. All are for the bare face, and count from reactants that lie apart, so crowding changes them. A rate is the constant times each reactant's coverage, and a landing's is for one site at its dose's pressure. The bonds and the prefactor are rev-vdW-DF2's, and the prefactor goes with the electronic barrier at 300 °C. The lists of fastest steps rank only scissions, chosen transfers and desorption, and not additions or most other reverse steps, which may be faster.", "cycle": {"simulation": "rev-vdW-DF2's at 250 °C", "outcome": "self-limited growth, with solid C favoured", "its last cycle's balance for each Ir atom, to two figures, without traces but with side reactions, which an endless supply of gas can make huge": "Ir(CH2CHCH2)3(g) + 8.2 H2(g) → Ir(s) + 1.1 C2H4(g) + 6.7 CH4(g)", "route": "One closed route along that cycle's net flows, for one unit of Ir. Others run beside it, so its net reaction needn't be the balance.", "net": {"reaction": "Ir(CH2CHCH2)3(g) + 21/2 H2(g) → Ir(s) + 9 CH4(g)", "electronic energy, and free energy at 200, 300 and 400 °C with each gas at 1 bar, in eV": {"rev-vdW-DF2": [-10.76, -8.3, -8.1, -7.87], "r²SCAN+rVV10": [-11.82, -9.37, -9.17, -8.93], "optB88-vdW": [-10.69, -8.23, -8.03, -7.8], "RPBE": [-11.75, -9.3, -9.1, -8.86]}, "agreement": "The functionals agree on the sign at 300 °C, where they differ by up to 1.14 eV, or 13% of its mean size.", "by_other_methods": {"about": "Enthalpy at 298 K, partly from measurement. The gases and the solid's free atoms are in each method, in Gaussians, with rev-vdW-DF2's vibrations. The atoms condense by their elements' measured enthalpies of sublimation (CRC Handbook, 2000), and a compound forms from its elements in rev-vdW-DF2. It has no spin–orbit coupling, whose lowering of a heavy atom would put deposition further downhill. No rate or simulation uses it. Against the tabulated enthalpies of 12 reductions of gaseous halides and oxides by H₂, the mean absolute error was 0.46 eV (20% of the mean size) in ωB97M-V, 0.55 (23%) in ωB97M(2) and 0.35 (15%) in CCSD(T). So ωB97M-V missed our pass mark (0.5 eV and 15%). On the 26 reactions by which the slabs' methods were checked, the mean absolute error was 0.72 eV (21% of the mean size) in ωB97M-V, 0.85 (25%) in ωB97M(2) and 0.32 (9.4%) in CCSD(T). On the 3 that burn ligands, the mean absolute error was 1.68 eV (2.7% of the mean size) in ωB97M-V, 1.68 (2.7%) in ωB97M(2) and 0.32 (2.1%) in CCSD(T) (on the 1 that gave a value). No scored case had Rh or Ir.", "enthalpy_at_25_°C_eV": {"CCSD(T)": -9.43, "ωB97M-V": -9.95, "ωB97M(2)": -9.16}}}, "doses": [{"dose": "Ir(CH2CHCH2)3", "sum": "Ir(CH2CHCH2)3(g) → Ir(s) + 3 CHCHC* + 9/2 H2(g)", "steps": [{"step": "Ir(CH2CHCH2)3(g) → Ir(CH2CHCH2)3*", "rev-vdW-DF2": [-1.47, 0.0, 3.7, 3.6, 3.6], "r²SCAN+rVV10": [-1.8, 0.0, 3.7, 3.6, 3.6], "optB88-vdW": [-1.54, 0.0, 3.7, 3.6, 3.6], "RPBE": [0.05, 0.05, -2.1, -1.9, -1.8]}, {"step": "Ir(CH2CHCH2)3* → Ir(CH2CHCH2)2* + CH2CHCH2*", "note": "Its top isn't a converged saddle, but is held where a learned potential's was.", "rev-vdW-DF2": [-3.04, 0.26, 10.5, 10.9, 11.2], "r²SCAN+rVV10": [-3.44, 0.1, 12.3, 12.3, 12.4], "optB88-vdW": [-2.91, 0.38, 9.3, 9.9, 10.3], "RPBE": [-2.09, 1.09, 1.7, 3.6, 5.0], "log10_prefactor": 13.2}, {"step": "Ir(CH2CHCH2)2* → Ir(CH2CHCH2)(CH2CHCH)* + H*", "rev-vdW-DF2": [-0.34, 0.4, 9.6, 10.1, 10.5], "r²SCAN+rVV10": [-0.47, 0.34, 10.3, 10.7, 11.0], "optB88-vdW": [-0.29, 0.51, 8.4, 9.2, 9.7], "RPBE": [-0.25, 0.5, 8.5, 9.2, 9.8], "bonds_at_the_saddle": "C–H 1.48 Å", "log10_prefactor": 13.7}, {"step": "Ir(CH2CHCH2)(CH2CHCH)* → Ir(CH2CHCH2)* + CH2CHCH*", "rev-vdW-DF2": [0.07, 0.47, 8.6, 9.5, 10.1], "r²SCAN+rVV10": [0.1, 0.56, 7.7, 8.7, 9.5], "optB88-vdW": [0.12, 0.48, 8.5, 9.4, 10.1], "RPBE": [-0.21, 0.3, 10.5, 11.1, 11.5], "bonds_at_the_saddle": "Ir–C 2.75 Å", "log10_prefactor": 13.7}, {"step": "Ir(CH2CHCH2)* → Ir(CH2CCH2)* + H*", "rev-vdW-DF2": [0.36, 0.97, 3.1, 4.7, 5.8], "r²SCAN+rVV10": [0.31, 0.95, 3.4, 4.9, 5.9], "optB88-vdW": [0.42, 1.07, 2.0, 3.7, 5.0], "RPBE": [0.82, 1.42, -1.7, 0.7, 2.4], "bonds_at_the_saddle": "C–H 1.49 Å", "log10_prefactor": 13.2}, {"step": "Ir(CH2CCH2)* → Ir* + CH2CCH2*", "rev-vdW-DF2": [0.14, 0.57, 6.7, 7.7, 8.5], "r²SCAN+rVV10": [0.12, 0.61, 6.2, 7.4, 8.2], "optB88-vdW": [0.17, 0.56, 6.7, 7.8, 8.5], "RPBE": [0.26, 0.69, 5.4, 6.7, 7.6], "bonds_at_the_saddle": "Ir–C 2.68 Å", "log10_prefactor": 12.7}, {"step": "CH2CHCH2* → CH2CCH2* + H*", "rev-vdW-DF2": [-0.05, 0.4, 9.6, 10.1, 10.5], "r²SCAN+rVV10": [-0.11, 0.35, 10.1, 10.6, 10.9], "optB88-vdW": [0.02, 0.51, 8.5, 9.2, 9.7], "RPBE": [0.02, 0.49, 8.7, 9.4, 9.8], "bonds_at_the_saddle": "C–H 1.49 Å", "log10_prefactor": 13.6}, {"step": "CH2CCH2* → CH2CCH* + H*", "times": "2", "rev-vdW-DF2": [-0.16, 0.41, 9.6, 10.2, 10.6], "r²SCAN+rVV10": [-0.2, 0.37, 10.0, 10.5, 10.8], "optB88-vdW": [-0.1, 0.5, 8.6, 9.3, 9.8], "RPBE": [-0.1, 0.47, 8.9, 9.6, 10.1], "bonds_at_the_saddle": "C–H 1.45 Å", "log10_prefactor": 13.7}, {"step": "CH2CHCH* → CH2CHC* + H*", "rev-vdW-DF2": [-0.2, 0.31, 10.7, 11.1, 11.4], "r²SCAN+rVV10": [-0.25, 0.27, 11.2, 11.5, 11.8], "optB88-vdW": [-0.16, 0.38, 10.0, 10.6, 11.0], "RPBE": [-0.17, 0.35, 10.4, 10.9, 11.2], "bonds_at_the_saddle": "C–H 1.50 Å", "log10_prefactor": 13.9}, {"step": "CH2CCH* → CH2C* + CH*", "times": "2", "rev-vdW-DF2": [-0.63, 0.81, 4.8, 6.3, 7.3], "r²SCAN+rVV10": [-0.77, 0.75, 5.4, 6.8, 7.7], "optB88-vdW": [-0.58, 0.85, 4.3, 5.9, 7.0], "RPBE": [-0.63, 0.81, 4.8, 6.3, 7.3], "bonds_at_the_saddle": "C–C 2.22 Å", "log10_prefactor": 13.4}, {"step": "CH2CHC* → CHCHC* + H*", "rev-vdW-DF2": [0.11, 0.71, 6.8, 7.9, 8.7], "r²SCAN+rVV10": [0.0, 0.63, 7.6, 8.6, 9.3], "optB88-vdW": [0.18, 0.81, 5.6, 7.0, 7.9], "RPBE": [0.2, 0.8, 5.8, 7.1, 8.0], "bonds_at_the_saddle": "C–H 1.46 Å", "log10_prefactor": 14.1}, {"step": "CH2C* → CHC* + H*", "times": "2", "rev-vdW-DF2": [0.66, 1.44, -0.1, 2.3, 4.0], "r²SCAN+rVV10": [0.58, 1.46, -0.4, 2.0, 3.8], "optB88-vdW": [0.72, 1.5, -0.8, 1.7, 3.5], "RPBE": [0.75, 1.55, -1.3, 1.3, 3.1], "bonds_at_the_saddle": "C–H 1.60 Å", "log10_prefactor": 14.9}, {"step": "CHC* + CH* → CHCHC*", "times": "2", "rev-vdW-DF2": [0.0, 1.27, -0.5, 1.8, 3.4], "r²SCAN+rVV10": [0.08, 1.4, -1.9, 0.7, 2.5], "optB88-vdW": [-0.05, 1.25, -0.3, 2.0, 3.6], "RPBE": [-0.01, 1.27, -0.6, 1.8, 3.4], "bonds_at_the_saddle": "C–C 2.00 Å", "log10_prefactor": 13.0}, {"step": "2 H* → H2*", "times": "9/2", "rev-vdW-DF2": [0.96, 1.01, 4.0, 6.0, 7.3], "r²SCAN+rVV10": [1.18, 1.19, 2.2, 4.4, 6.0], "optB88-vdW": [0.88, 0.95, 4.7, 6.5, 7.8], "RPBE": [0.77, 0.93, 4.9, 6.7, 7.9], "bonds_at_the_saddle": "H–H 0.76 Å", "log10_prefactor": 14.9}, {"step": "H2* → H2(g)", "times": "9/2", "rev-vdW-DF2": [0.05, 0.05, 11.1, 11.0, 11.0], "r²SCAN+rVV10": [0.06, 0.06, 11.0, 10.9, 10.9], "optB88-vdW": [0.06, 0.06, 11.0, 10.9, 10.9], "RPBE": [-0.02, 0.0, 11.8, 11.6, 11.5], "log10_prefactor": 11.4}, {"step": "Ir* → Ir(s)", "reaction_energy_eV": {"rev-vdW-DF2": -1.83, "r²SCAN+rVV10": -1.93, "optB88-vdW": -1.73, "RPBE": -1.72}}]}, {"dose": "H2", "sum": "3 CHCHC* + 15 H2(g) → 9 CH4(g)", "steps": [{"step": "H2(g) → H2*", "times": "15", "rev-vdW-DF2": [-0.05, 0.0, 5.8, 5.7, 5.7], "r²SCAN+rVV10": [-0.06, 0.0, 5.8, 5.7, 5.7], "optB88-vdW": [-0.06, 0.0, 5.8, 5.7, 5.7], "RPBE": [0.02, 0.02, 5.8, 5.7, 5.7]}, {"step": "H2* → 2 H*", "times": "15", "rev-vdW-DF2": [-0.96, 0.06, 10.7, 10.8, 10.9], "r²SCAN+rVV10": [-1.18, 0.0, 11.3, 11.3, 11.3], "optB88-vdW": [-0.88, 0.07, 10.6, 10.7, 10.8], "RPBE": [-0.77, 0.16, 9.6, 9.9, 10.1], "bonds_at_the_saddle": "H–H 0.76 Å", "log10_prefactor": 11.3}, {"step": "CHCHC* + H* → CH2CHC*", "times": "3", "rev-vdW-DF2": [-0.11, 0.59, 6.6, 7.7, 8.4], "r²SCAN+rVV10": [0.0, 0.63, 6.2, 7.4, 8.2], "optB88-vdW": [-0.18, 0.63, 6.2, 7.3, 8.2], "RPBE": [-0.2, 0.6, 6.5, 7.6, 8.4], "bonds_at_the_saddle": "C–H 1.46 Å", "log10_prefactor": 12.9}, {"step": "CH2CHC* + H* → CH2CHCH*", "times": "3", "rev-vdW-DF2": [0.2, 0.51, 7.6, 8.5, 9.2], "r²SCAN+rVV10": [0.25, 0.52, 7.5, 8.5, 9.1], "optB88-vdW": [0.16, 0.54, 7.3, 8.3, 9.0], "RPBE": [0.17, 0.51, 7.6, 8.5, 9.2], "bonds_at_the_saddle": "C–H 1.50 Å", "log10_prefactor": 13.0}, {"step": "CH2CHCH* + H* → CH2CHCH2*", "times": "3", "rev-vdW-DF2": [0.1, 0.58, 6.6, 7.7, 8.5], "r²SCAN+rVV10": [0.18, 0.61, 6.3, 7.4, 8.2], "optB88-vdW": [0.02, 0.6, 6.3, 7.5, 8.3], "RPBE": [0.01, 0.58, 6.6, 7.7, 8.4], "bonds_at_the_saddle": "C–H 1.47 Å", "log10_prefactor": 12.8}, {"step": "CH2CHCH2* → CH2CCH2* + H*", "times": "3", "values": "as above"}, {"step": "CH2CCH2* → CH2CCH* + H*", "times": "3", "values": "as above"}, {"step": "CH2CCH* → CH2C* + CH*", "times": "3", "values": "as above"}, {"step": "CH2C* + H* → CH2CH*", "times": "3", "rev-vdW-DF2": [0.45, 0.62, 6.2, 7.3, 8.1], "r²SCAN+rVV10": [0.6, 0.64, 5.5, 6.8, 7.7], "optB88-vdW": [0.39, 0.65, 6.0, 7.1, 8.0], "RPBE": [0.42, 0.62, 6.3, 7.4, 8.2], "bonds_at_the_saddle": "C–H 1.39 Å", "log10_prefactor": 12.8}, {"step": "CH2CH* → C2H2* + H*", "times": "3", "rev-vdW-DF2": [-0.35, 0.32, 10.6, 11.1, 11.4], "r²SCAN+rVV10": [-0.48, 0.21, 11.8, 12.0, 12.2], "optB88-vdW": [-0.29, 0.42, 9.5, 10.2, 10.6], "RPBE": [-0.29, 0.38, 10.0, 10.5, 10.9], "bonds_at_the_saddle": "C–H 1.37 Å", "log10_prefactor": 13.8}, {"step": "C2H2* → 2 CH*", "times": "3", "rev-vdW-DF2": [-0.63, 0.63, 6.7, 7.7, 8.5], "r²SCAN+rVV10": [-0.71, 0.61, 6.9, 7.9, 8.7], "optB88-vdW": [-0.56, 0.67, 6.2, 7.4, 8.2], "RPBE": [-0.58, 0.66, 6.4, 7.5, 8.3], "bonds_at_the_saddle": "C–C 2.33 Å", "log10_prefactor": 13.3}, {"step": "CH* + H* → CH2*", "times": "9", "rev-vdW-DF2": [0.74, 0.82, 3.5, 5.1, 6.3], "r²SCAN+rVV10": [0.85, 0.91, 2.5, 4.3, 5.6], "optB88-vdW": [0.67, 0.78, 3.9, 5.5, 6.5], "RPBE": [0.67, 0.77, 4.0, 5.5, 6.6], "bonds_at_the_saddle": "C–H 1.13 Å", "log10_prefactor": 12.3}, {"step": "CH2* + H* → CH3*", "times": "9", "rev-vdW-DF2": [0.09, 0.4, 8.4, 9.2, 9.7], "r²SCAN+rVV10": [0.17, 0.41, 8.4, 9.1, 9.7], "optB88-vdW": [0.0, 0.43, 8.1, 8.9, 9.5], "RPBE": [-0.06, 0.39, 8.6, 9.3, 9.8], "bonds_at_the_saddle": "C–H 1.51 Å", "log10_prefactor": 12.7}, {"step": "CH3* + H* → CH4*", "times": "9", "rev-vdW-DF2": [0.13, 0.71, 5.5, 6.8, 7.7], "r²SCAN+rVV10": [0.25, 0.75, 5.1, 6.5, 7.4], "optB88-vdW": [0.08, 0.77, 4.9, 6.3, 7.3], "RPBE": [-0.22, 0.69, 5.7, 7.0, 7.9], "bonds_at_the_saddle": "C–H 1.51 Å", "log10_prefactor": 13.0}, {"step": "CH4* → CH4(g)", "times": "9", "rev-vdW-DF2": [0.14, 0.14, 11.4, 11.5, 11.5], "r²SCAN+rVV10": [0.19, 0.19, 10.9, 11.0, 11.1], "optB88-vdW": [0.18, 0.18, 11.0, 11.1, 11.2], "RPBE": [-0.09, 0.0, 13.0, 13.1, 13.1], "log10_prefactor": 12.7}]}]}, "competing_reactions": {"fastest_steps_of_each_reactant_and_ligand": {"Ir(CH2CHCH2)3*": [{"step": "Ir(CH2CHCH2)3* → Ir(CH2CHCH2)2* + CH2CHCH2*", "values": "as above"}, {"step": "Ir(CH2CHCH2)3* → Ir(CH2CHCH2)2(CH2CCH2)* + H*", "rev-vdW-DF2": [-2.81, 0.48, 9.4, 10.1, 10.7], "r²SCAN+rVV10": [-3.15, 0.42, 10.0, 10.6, 11.1], "optB88-vdW": [-2.63, 0.5, 9.1, 9.9, 10.5], "RPBE": [-1.61, 0.49, 9.2, 10.0, 10.5], "bonds_at_the_saddle": "C–H 1.83 Å", "log10_prefactor": 14.3}, {"step": "Ir(CH2CHCH2)3* → Ir(CH2CHCH2)2(CH2CHCH)* + H*", "rev-vdW-DF2": [-2.65, 0.33, 9.6, 10.1, 10.5], "r²SCAN+rVV10": [-3.02, 0.24, 10.6, 10.9, 11.2], "optB88-vdW": [-2.44, 0.4, 8.8, 9.5, 10.0], "RPBE": [-1.4, 0.85, 4.1, 5.6, 6.6], "bonds_at_the_saddle": "C–H 1.40 Å", "log10_prefactor": 13.0}, {"step": "Ir(CH2CHCH2)3* → Ir(CH2CHCH2)3(g)", "rev-vdW-DF2": [1.47, 1.47, 2.5, 5.2, 7.1], "r²SCAN+rVV10": [1.8, 1.8, -1.0, 2.3, 4.6], "optB88-vdW": [1.54, 1.54, 1.8, 4.6, 6.6], "RPBE": [-0.05, 0.0, 13.0, 13.1, 13.1], "log10_prefactor": 18.1}], "H2*": [{"step": "H2* → H2(g)", "values": "as above"}, {"step": "H2* → 2 H*", "values": "as above"}], "CH2CHCH2*": [{"step": "CH2CHCH2* → CH2CCH2* + H*", "values": "as above"}, {"step": "CH2CHCH2* → CH2CHCH* + H*", "rev-vdW-DF2": [-0.1, 0.47, 8.6, 9.2, 9.7], "r²SCAN+rVV10": [-0.18, 0.43, 9.0, 9.6, 10.0], "optB88-vdW": [-0.02, 0.59, 7.3, 8.2, 8.8], "RPBE": [-0.01, 0.57, 7.5, 8.3, 8.9], "bonds_at_the_saddle": "C–H 1.47 Å", "log10_prefactor": 13.3}]}, "the_precursor_alone": {"about": "One dose and purge of the precursor on the clean face at 400 °C, in rev-vdW-DF2's simulation.", "gases_given_off_less_taken_up_per_nm2": {"H2(g)": 6.5, "Ir(CH2CHCH2)3(g)": -1.4, "C2H2(g)": 1.1}, "left_on_each_nm2": {"CHCHC*": 2.8, "C*": 0.86, "CH*": 0.49, "C2*": 0.38, "CHC*": 0.086}, "one_of_its_routes": "Ir(CH2CHCH2)3(g) → Ir(s) + 3 CHCHC* + 9/2 H2(g)", "steps": [{"step": "Ir(CH2CHCH2)3(g) → Ir(CH2CHCH2)3*", "values": "as above"}, {"step": "Ir(CH2CHCH2)3* → Ir(CH2CHCH2)2* + CH2CHCH2*", "values": "as above"}, {"step": "Ir(CH2CHCH2)2* → Ir(CH2CHCH2)(CH2CHCH)* + H*", "values": "as above"}, {"step": "Ir(CH2CHCH2)(CH2CHCH)* → Ir(CH2CHCH2)* + CH2CHCH*", "values": "as above"}, {"step": "Ir(CH2CHCH2)* → Ir(CH2CHCH)* + H*", "rev-vdW-DF2": [0.27, 0.88, 4.0, 5.5, 6.5], "r²SCAN+rVV10": [0.2, 0.84, 4.5, 5.8, 6.8], "optB88-vdW": [0.33, 0.98, 3.0, 4.6, 5.7], "RPBE": [0.59, 1.18, 0.8, 2.8, 4.2], "bonds_at_the_saddle": "C–H 1.45 Å", "log10_prefactor": 13.2}, {"step": "Ir(CH2CHCH)* → Ir* + CH2CHCH*", "rev-vdW-DF2": [0.17, 0.84, 3.4, 4.9, 6.0], "r²SCAN+rVV10": [0.16, 0.88, 3.0, 4.6, 5.7], "optB88-vdW": [0.22, 0.88, 3.0, 4.6, 5.7], "RPBE": [0.46, 1.17, 0.0, 2.1, 3.6], "bonds_at_the_saddle": "Ir–C 2.78 Å", "log10_prefactor": 12.3}, {"step": "CH2CHCH2* → CH2CCH2* + H*", "values": "as above"}, {"step": "CH2CCH2* → CH2CCH* + H*", "values": "as above"}, {"step": "CH2CHCH* → CH2CHC* + H*", "times": "2", "values": "as above"}, {"step": "CH2CCH* → CH2C* + CH*", "values": "as above"}, {"step": "CH2CHC* → CHCHC* + H*", "times": "2", "values": "as above"}, {"step": "CH2C* → CHC* + H*", "values": "as above"}, {"step": "CHC* + CH* → CHCHC*", "values": "as above"}, {"step": "2 H* → H2*", "times": "9/2", "values": "as above"}, {"step": "H2* → H2(g)", "times": "9/2", "values": "as above"}, {"step": "Ir* → Ir(s)", "values": "as above"}]}, "by_thermodynamics": {"about": "Each reactant's most favourable overall reaction by itself or with the film, whatever its rate, among the calculated solids and this network's gases, by rev-vdW-DF2's free energy at 300 °C.", "Ir(CH2CHCH2)3": {"reaction": "Ir(CH2CHCH2)3(g) → Ir(s) + 21/4 C(s) + 15/4 CH4(g)", "electronic energy, and free energy at 200, 300 and 400 °C with each gas at 1 bar, in eV": {"rev-vdW-DF2": [-5.59, -7.32, -7.64, -7.96], "r²SCAN+rVV10": [-5.74, -7.47, -7.79, -8.11], "optB88-vdW": [-5.63, -7.36, -7.69, -8.0], "RPBE": [-5.03, -6.76, -7.09, -7.4]}, "agreement": "The functionals agree on the sign at 300 °C, where they differ by up to 0.70 eV, or 9% of its mean size."}, "H2": "none"}, "decomposition_in_the_gas": {"method": "Single points in Gaussian bases in our DFT code, on PBE0-D3(BJ) structures, for the single steps that a search with the learned potential OrbMol-v2 found likeliest. Saddles have transition-state theory's rates, and bonds that break without one a ceiling, from rejoining at every collision. The rates are for 10 Pa of the vapour in 100 Pa of N2, and are forward ones alone, so less is lost where the products rejoin. Surfaces, chains and routes of several steps aren't counted, and can be far faster. Against 5 measured rates of silanes' and aluminium alkyls' eliminations at high pressure, the rates were off by a mean factor of 18.1 in ωB97M-V, 19.8 in PBE0-D3(BJ) and 86.0 in r²SCAN-D4. As free-energy barriers, in ωB97M-V, 8 differences between them of over 0.2 eV (0.68 on average) were 29% off, and 100% had the right sign. So ωB97M-V missed our pass mark (tenfold, with differences under 50% off and 85% right in sign). No transition metal's rate was checked, nor the slowing at low pressure. These rates aren't in the simulation.", "Ir(CH2CHCH2)3": {"no_result": "It isn't given here."}, "H2": {"fastest_at_400_°C": "H2 → 2 H", "log10 of a ceiling on the calculated channels' forward rate per second at 200, 300 and 400 °C": {"ωB97M-V": [-39.8, -31.6, -25.8], "PBE0-D3(BJ)": [-38.0, -30.1, -24.5], "r²SCAN-D4": [-39.4, -31.3, -25.6], "ωB97M(2)": [-39.8, -31.6, -25.8], "CCSD(T)": [-40.2, -31.9, -26.1]}}}}, "simulated_growth": {"about": "Simulated every 25 °C. Growth is the metal's atoms a nm² in the last cycle, and counts from 0.15. It's unlimited, as in chemical vapour deposition, if it's over 30 or if a dose of the precursor by itself still deposits over a quarter as much after 200 to 1,900 s of it, on the shared steps, which lack any traps or routes that this cycle's add. That deposit may then still be changing, by tenfold or more. What one reactant deposits otherwise is named at about that share, and etching is a net loss of the metal. Such rates assume an endless supply of gas. Self-limited growth needn't be saturated, since the cycle may clear the residues that stop a reactant by itself. A window is where growth is self-limited, the metal's share of the deposit is within 9 at.% of the film's, the precursor doesn't go on depositing with its residues, and no foreign solid is named. One is named only if it's favoured at the end of every dose (in unlimited growth, of the precursor's), among the elements and the incomplete set of compounds, nearly all binary, that were calculated. The face also has to hold over one atom a nm² of each of its foreign elements, even if only in whole ligands, so a solid may be favoured within a window too. Of several, the one that gains most for each of its atoms is named, though another may be more stable. Wherever growth passed those tests as self-limited, up to five cycles were also run with the precursor's dose 100 times as long, and likewise with that of any co-reactant with Al or Zn. The precursor's part of a deposit is its metal, and that co-reactant's is all the rest. Unless that part was then under 4.5 atoms a nm², or under 7.5 times the usual growth, whole runs followed with the dose 10 and 100 times as long, and one that swings gives its mean. A rise from one length to the next is steep if each usual dose's length adds over 0.15 atoms a nm², and over a quarter of the usual growth. Growth doesn't count as self-limited where that part passes 45 atoms a nm² (80 for the precursor on a metal, with a co-reactant of Si or B, or with one of Al or Zn where the precursor alone deposits under 0.15) with or after a steep rise, even if it then levels off. Where the hundredfold dose gave under 45, but over 13.5 and over 22.5 times the usual growth, a dose 1,000 times as long was run too, which counts only if its own rise is steep. All those runs start from the clean face, which a longer dose can poison sooner, so a rise can be missed. The amounts are given up to 400 °C, and not for the further runs. All four functionals put every checked deposition from a halide, a carbonyl or RuO4 too far uphill, by about half of its enthalpy's mean size, so a lack of growth, or etching, may be false even where they agree.", "doubt": "As the precursor lands, a ligand already lets go of much of its hold on the metal, so its binding includes that, and its first barriers aren't those of the whole molecule. Whether a search finds such a form is partly chance, and can make similar precursors' binding differ by over 2 eV. The precursor's carbon has no sink in the model's main runs, so any that stays shuts the face, and limits the growth by assumption. A lack of deposition by the precursor alone, or a window's upper end, is therefore no sign that it's stable. In the other limit, if its carbon can also become graphite with no barrier, which may be too easy, the precursor alone first goes on depositing at 200 °C in rev-vdW-DF2. Only bare C atoms and chains become graphite, so any other fragments can jam the face, and delay that by over 100 K.", "rev-vdW-DF2": {"outcomes": {"50 °C": "no growth of Ir", "75 to 400 °C": "self-limited growth, with solid C favoured", "425 to 650 °C": "unlimited growth, with solid C favoured"}, "°C": [100, 150, 200, 250, 300, 350, 400], "Ir in a cycle": [0.39, 0.51, 0.82, 0.9, 1.0, 1.1, 1.2], "Ir from the precursor alone, with no sink for its carbon": [0, 0, 0.0084, 0.017, 0.035, 0.084, 0.23], "Ir from the precursor alone, if its residues can form solids, and its carbon graphite, with no barrier": [0, 0, 2.0, 4.4, 37, 570, 6700], "atoms a nm² in a cycle with longer doses of Ir(CH2CHCH2)3": {"350 °C": {"times as long": [1, 10, 100], "Ir": [1.1, 1.8, 8.4]}, "375 °C": {"times as long": [1, 10, 100], "Ir": [1.1, 2.2, 13]}, "400 °C": {"times as long": [1, 10, 100], "Ir": [1.2, 2.9, 19]}}, "C left in broken ligands by its first dose": [9.0, 12, 12, 12, 12, 11, 10], "at_50_°C_where_the_cycles_give_no_growth": {"left_on_each_nm2": {"H*": 3.0, "Ir(CH2CHCH2)(CH2CCH2)*": 2.0, "Ir(CH2CHCH2)*": 0.33, "CH3C*": 0.23}, "most_limiting_step": "Ir(CH2CHCH2)* → Ir* + CH2CHCH2*, in the dose and purge of H2. Its barrier on the bare face is 1.07 eV. Made ten times faster both ways, it raises the growth a few cycles later from 0.0012 to 0.0077, the most of 10 tried that pile up no residue. Over the last 20 of 200 more cycles the mean growth is 0.017 with that haste, and 0.0016 without. It makes a bare adatom, which real growth may not need."}}, "r²SCAN+rVV10": {"outcomes": {"50 to 75 °C": "no growth of Ir", "100 to 300 °C": "self-limited growth", "325 to 650 °C": "unlimited growth, with solid C favoured"}, "°C": [100, 150, 200, 250, 300, 350, 400], "Ir in a cycle": [0.56, 1.3, 1.3, 1.4, 1.7, 1.9, 2.2], "Ir from the precursor alone, with no sink for its carbon": [0.028, 0, 0, 0.026, 0.2, 0.69, 1.1], "Ir from the precursor alone, if its residues can form solids, and its carbon graphite, with no barrier": [0.028, 0, 0, 1.7, 4.9, 49, 570], "atoms a nm² in a cycle with longer doses of Ir(CH2CHCH2)3": {"300 °C": {"times as long": [1, 10, 100], "Ir": [1.7, 3.4, 20]}}, "C left in broken ligands by its first dose": [8.7, 12, 13, 12, 12, 12, 12], "at_75_°C_where_the_cycles_give_no_growth": {"left_on_each_nm2": {"H*": 7.4, "Ir(CH2CHCH2)(CH2CCH2)*": 1.7, "CH3C*": 0.63, "Ir(CH2CHCH2)*": 0.49}, "most_limiting_step": "Ir(CH2CHCH2)* → Ir* + CH2CHCH2*, in the dose and purge of H2. Its barrier on the bare face is 1.11 eV. Made ten times faster both ways, it raises the growth a few cycles later from 0.0057 to 0.019, the most of 12 tried that pile up no residue. Over the last 20 of 200 more cycles the mean growth is 0.016 with that haste, and 0.0057 without. It makes a bare adatom, which real growth may not need."}}, "optB88-vdW": {"outcomes": {"50 °C": "no growth of Ir", "75 °C": "no growth of Ir, with solid C favoured", "100 to 375 °C": "self-limited growth, with solid C favoured", "400 to 650 °C": "unlimited growth, with solid C favoured"}, "°C": [100, 150, 200, 250, 300, 350, 400], "Ir in a cycle": [0.31, 0.26, 0.65, 0.91, 1.0, 1.2, 1.5], "Ir from the precursor alone, with no sink for its carbon": [0, 0, 0, 0.0094, 0.035, 0.14, 0.59], "Ir from the precursor alone, if its residues can form solids, and its carbon graphite, with no barrier": [0, 0.0062, 0.85, 4.1, 30, 450, 5000], "atoms a nm² in a cycle with longer doses of Ir(CH2CHCH2)3": {"350 °C": {"times as long": [1, 10, 100], "Ir": [1.2, 2.2, 12]}, "375 °C": {"times as long": [1, 10, 100], "Ir": [1.3, 3.3, 24]}}, "still_changing_in_the_last_cycle": "75 °C", "earlier_cycles_that_did_grow_where_the_last_doesn't,_if_ten_or_more": {"75 °C": 35}, "C left in broken ligands by its first dose": [8.8, 12, 12, 12, 12, 11, 9.3], "at_75_°C_where_the_cycles_give_no_growth": {"left_on_each_nm2": {"CH3C*": 3.4, "Ir(CH2CHCH2)*": 0.75, "CHCHC*": 0.69, "CH2CCH*": 0.31}, "most_limiting_step": "Ir(CH2CHCH2)* → Ir(CH2CCH2)* + H*, in the dose and purge of H2. Its barrier on the bare face is 1.07 eV. Made ten times faster both ways, it raises the growth a few cycles later from 0.1 to 0.27, the most of 17 tried that pile up no residue. Over the last 20 of 200 more cycles the mean growth is 0.11 with that haste, and 0.067 without."}}, "RPBE": {"outcomes": {"50 to 650 °C": "no growth of Ir"}, "°C": [100, 150, 200, 250, 300, 350, 400], "Ir in a cycle": [0, 0, 0, 0, 0, 0, 0], "Ir from the precursor alone, with no sink for its carbon": [0, 0, 0, 0, 0, 0, 0], "Ir from the precursor alone, if its residues can form solids, and its carbon graphite, with no barrier": [0, 0, 0, 0, 0, 0, 0], "C left in broken ligands by its first dose": [0, 0, 0, 0, 0, 0.0058, 0.012], "at_400_°C_where_the_cycles_give_no_growth": {"left_on_each_nm2": {"C*": 0.37}}}, "rev-vdW-DF2, if every adsorbate crowds every other": {"50 °C": "no growth of Ir", "75 to 100 °C": "no growth of Ir, with solid C favoured", "125 to 375 °C": "self-limited growth, with solid C favoured", "400 to 650 °C": "unlimited growth, with solid C favoured"}}, "one_simulated_cycle": {"about": "Cycle 4 of rev-vdW-DF2's simulation at 250 °C, on each nm². Only the largest amounts are given.", "doses": [{"dose": "Ir(CH2CHCH2)3", "gases_given_off_less_taken_up": {"H2(g)": 3.6, "Ir(CH2CHCH2)3(g)": -0.9}, "left_after_its_purge": {"CHCHC*": 3.3, "CH*": 1.3}}, {"dose": "H2", "gases_given_off_less_taken_up": {"H2(g)": -11, "CH4(g)": 6.0, "C2H4(g)": 1.0}, "left_after_its_purge": {"CH*": 1.8, "C*": 1.4}}]}, "simulated_window_up_to_400_°C": {"rev-vdW-DF2": "none", "r²SCAN+rVV10": "100 to 300 °C", "optB88-vdW": "none", "RPBE": "none", "agreement": "The functionals disagree on whether there is one.", "rev-vdW-DF2, if every adsorbate crowds every other": "none", "what the precursor's own deposition leaves of each window if its carbon can also become graphite with no barrier": {"r²SCAN+rVV10": "100 to 225 °C"}, "self-limited growth, without the window's other conditions": {"rev-vdW-DF2": "75 to 400 °C", "r²SCAN+rVV10": "100 to 300 °C", "optB88-vdW": "100 to 375 °C", "RPBE": "none"}}}